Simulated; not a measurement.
{"material": "Cu(001) on ZrC(110) (rock salt structure)", "family": "metal films on conducting carbides and nitrides", "design": {"metal": "Cu(001)", "substrate": "ZrC(110)"}, "interface": "Cu(001) on ZrC(110) (rock salt structure)", "metal_structure": "fcc", "model": "A clean film on a clean face, at 0 K. It is strained to a common cell with at least six of its atoms to a layer, and never to a smaller one or a multiple of that, even where the two lattices match, so it usually meets the face at many different sites. The work of adhesion is the work to part them, or twice the metal's surface energy if that is less. The contact angle follows from it by the Young–Dupré equation.", "method": "r²SCAN+rVV10 with PAW at 450 eV, in the DFT code. The learned potential PET-MAD searched for the face's reconstruction and the film's placing, and DFT relaxed the lowest that it found, with the ceramic's lower half held and the film's outer layers rigid. There is no dipole correction. The ceramic's surface energy is that of the lowest reconstruction that PET-MAD found in short searches of the face's smallest cell and of larger ones, by r²SCAN+rVV10, with its own PAW datasets and a smooth cutoff centred on 390 eV. It was relaxed on the slab's top, and the underside's share was taken off, so that the value is for a slab with it on both faces. A longer search might lower it. Each material's crystal, the ceramic's surface energy, the metal's and an insulator's band edges were calculated once beforehand, and aren't among this design's timed runs. The crystals and edges are from the DFT code, and a surface energy whose method isn't given above is from the DFT code.", "check_against_measurements": {"summary": "The work of adhesion was compared with published wetting, mostly read at second hand (Samsonov 1980, Xiao 1996, Nicholas 1998, Frage 2002, and others). Nearly all is of liquid drops, whose works were divided by 0.78, the median ratio of the liquids' measured tensions to the calculated surface energies. Only six pairs on these crystals were scored, too few for a verdict. Changes between Ag, Cu, Co and Ni on TiN were 0.89 J/m² off, against 1.68 for predicting none. The one change of substrate was 2.7 J/m² off, against a single doubtful angle for Co on ZrN, so the least change is supported only for a change of metal. On TiN and TiC, Ag, Cu, Co and Sn came out 0.5 to 1.2 J/m² too high. Pairs that reacted in the laboratory or were disputed were left out, though some are allowed here, such as Co on TiC. The angle was not scored, and the height is unchecked. Those six are all on the rock salt structure. Two that were found later, Cu on Mo₂C and Ag on Ti₂SnC, were missed by 0.1 and 0.2 J/m². The second was calculated to wet fully, so its value is just twice silver's surface energy. The other structures are unchecked, as are films of Sb, Bi and compounds.", "properties": {"work of adhesion": {"bar": "missed, with an error in a change of 1.30 J/m² where at most 0.45 was allowed, on 4 independent changes where 8 were needed", "least_change_taken_as_resolved": "1.5 J/m²"}}}, "caution": "Some of these results are doubtful; see the notes after them.", "work_of_adhesion_J_per_m2": null, "work_to_part_J_per_m2": null, "work_to_part_before_sides_relax_J_per_m2": null, "work_to_part_by_PET_MAD_J_per_m2": null, "given_back_as_sides_relax_J_per_m2": null, "contact_angle_degrees": null, "metal_surface_energy_J_per_m2": 2.02, "ceramic_surface_energy_mean_of_both_faces_J_per_m2": 3.29, "first_layer_above_highest_ceramic_atom_angstrom": 1.85, "first_layer_to_nearest_ceramic_atom": {"Cu–Zr": {"least_angstrom": 2.57, "mean_angstrom": 2.75, "film_atoms": 12, "film_atoms_near_the_least": 12, "near_means_within_angstrom": 0.35}, "Cu–C": {"least_angstrom": 1.95, "mean_angstrom": 2.56, "film_atoms": 12, "film_atoms_near_the_least": 6, "near_means_within_angstrom": 0.35}}, "in_the_top_angstrom_of_a_cell_of_the_bare_face": "1 C and 1 Zr, for the reconstruction under the film", "area_angstrom2": 78.2, "film_principal_strains": [0.0441, -0.0156], "angle_as_laid_between_film_shortest_in_plane_bond_and_face_shortest_repeat_degrees": 27.9, "k_mesh": [5, 2, 1], "structure_relaxed_by_PET_MAD": {"cell_angstrom": [[3.326, 4.703, 0.0], [-9.977, 9.406, 0.0], [0.0, 0.0, 25.039]], "elements": ["Zr", "Zr", "Zr", "Zr", "Zr", "C", "C", "C", "C", "C", "Zr", "Zr", "Zr", "Zr", "Zr", "C", "C", "C", "C", "C", "Zr", "Zr", "Zr", "Zr", "Zr", "C", "C", "C", "C", "C", "Zr", "Zr", "Zr", "Zr", "Zr", "C", "C", "C", "C", "C", "Zr", "Zr", "Zr", "Zr", "Zr", "C", "C", "C", "C", "C", "Cu", "Cu", "Cu", "Cu", "Cu", "Cu", "Cu", "Cu", "Cu", "Cu", "Cu", "Cu", "Cu", "Cu", "Cu", "Cu", "Cu", "Cu", "Cu", "Cu", "Cu", "Cu", "Cu", "Cu", "Cu", "Cu", "Cu", "Cu", "Cu", "Cu", "Cu", "Cu", "Cu", "Cu", "Cu", "Cu", "Cu", "Cu", "Cu", "Cu", "Cu", "Cu", "Cu", "Cu", "Cu", "Cu", "Cu", "Cu"], "positions_angstrom": [[-4.986, 11.759, 5.546], [-1.66, 7.056, 5.546], [-4.986, 7.056, 5.546], [-8.311, 11.759, 5.546], [-1.66, 2.353, 5.546], [-4.989, 9.406, 5.5], [-1.664, 4.703, 5.5], [-1.664, 9.406, 5.5], [-8.315, 9.406, 5.5], [1.662, 4.703, 5.5], [-6.65, 9.407, 7.051], [-3.324, 4.704, 7.051], [-3.324, 9.407, 7.051], [-9.976, 9.407, 7.051], [0.001, 4.704, 7.051], [-6.65, 11.759, 7.003], [-3.324, 7.056, 7.003], [-6.65, 7.056, 7.003], [0.001, 2.353, 7.003], [0.001, 7.056, 7.003], [-4.988, 11.758, 8.739], [-1.663, 7.054, 8.739], [-4.988, 7.054, 8.739], [1.663, 2.352, 8.739], [-1.663, 2.352, 8.739], [-4.988, 9.406, 8.739], [-1.663, 4.703, 8.739], [-4.988, 4.703, 8.739], [-8.314, 9.406, 8.739], [1.663, 4.703, 8.739], [-6.661, 9.4, 10.416], [-3.339, 4.701, 10.45], [-3.332, 9.402, 10.379], [-9.972, 9.408, 10.405], [-0.001, 4.708, 10.442], [-6.655, 11.755, 10.452], [-3.333, 7.049, 10.439], [-6.655, 7.051, 10.438], [0.001, 2.356, 10.462], [0.003, 7.056, 10.458], [-4.991, 11.718, 11.955], [-1.672, 7.032, 11.957], [-4.984, 7.063, 11.951], [-8.317, 11.775, 11.967], [-1.672, 2.37, 11.97], [-5.012, 9.404, 12.042], [-1.658, 4.729, 12.019], [-5.055, 4.704, 12.072], [-8.26, 9.389, 12.111], [1.738, 4.698, 12.078], [4.46, 9.126, 13.961], [2.61, 7.572, 14.368], [0.161, 6.698, 14.297], [1.521, 9.756, 13.94], [-0.914, 9.069, 13.872], [0.253, 12.092, 14.304], [-2.14, 11.272, 14.445], [-0.086, 14.2, 13.192], [-3.282, 14.022, 13.302], [-5.07, 12.538, 14.439], [-3.996, 16.175, 14.386], [3.433, 4.748, 13.24], [3.075, 3.783, 15.958], [4.226, 7.186, 16.017], [1.928, 5.943, 15.969], [3.035, 9.508, 15.979], [0.814, 8.344, 15.95], [1.916, 11.834, 16.018], [-0.285, 10.541, 15.977], [-2.531, 9.403, 15.918], [-1.395, 13.039, 15.934], [-3.597, 11.884, 16.122], [-2.37, 15.319, 15.922], [-4.639, 14.323, 15.952], [4.726, 8.922, 17.759], [2.509, 7.746, 17.759], [0.292, 6.57, 17.759], [1.401, 10.098, 17.759], [-0.816, 8.922, 17.759], [0.292, 12.449, 17.759], [-1.925, 11.274, 17.759], [-0.816, 14.801, 17.759], [-3.033, 13.625, 17.759], [-5.25, 12.449, 17.759], [-4.142, 15.976, 17.759], [3.618, 5.395, 17.759], [3.064, 3.631, 19.539], [4.172, 7.158, 19.539], [1.955, 5.983, 19.539], [3.064, 9.51, 19.539], [0.846, 8.334, 19.539], [1.955, 11.861, 19.539], [-0.262, 10.686, 19.539], [-2.479, 9.51, 19.539], [-1.37, 13.037, 19.539], [-3.588, 11.861, 19.539], [-2.479, 15.389, 19.539], [-4.696, 14.213, 19.539]]}, "structure_relaxed_by_DFT": {"cell_angstrom": [[3.326, 4.703, 0.0], [-9.977, 9.406, 0.0], [0.0, 0.0, 25.039]], "elements": ["Zr", "Zr", "Zr", "Zr", "Zr", "C", "C", "C", "C", "C", "Zr", "Zr", "Zr", "Zr", "Zr", "C", "C", "C", "C", "C", "Zr", "Zr", "Zr", "Zr", "Zr", "C", "C", "C", "C", "C", "Zr", "Zr", "Zr", "Zr", "Zr", "C", "C", "C", "C", "C", "Zr", "Zr", "Zr", "Zr", "Zr", "C", "C", "C", "C", "C", "Cu", "Cu", "Cu", "Cu", "Cu", "Cu", "Cu", "Cu", "Cu", "Cu", "Cu", "Cu", "Cu", "Cu", "Cu", "Cu", "Cu", "Cu", "Cu", "Cu", "Cu", "Cu", "Cu", "Cu", "Cu", "Cu", "Cu", "Cu", "Cu", "Cu", "Cu", "Cu", "Cu", "Cu", "Cu", "Cu", "Cu", "Cu", "Cu", "Cu", "Cu", "Cu", "Cu", "Cu", "Cu", "Cu", "Cu", "Cu"], "positions_angstrom": [[-4.986, 11.759, 5.546], [-1.66, 7.056, 5.546], [-4.986, 7.056, 5.546], [-8.311, 11.759, 5.546], [-1.66, 2.353, 5.546], [-4.989, 9.406, 5.5], [-1.664, 4.703, 5.5], [-1.664, 9.406, 5.5], [-8.315, 9.406, 5.5], [1.662, 4.703, 5.5], [-6.65, 9.407, 7.051], [-3.324, 4.704, 7.051], [-3.324, 9.407, 7.051], [-9.976, 9.407, 7.051], [0.001, 4.704, 7.051], [-6.65, 11.759, 7.003], [-3.324, 7.056, 7.003], [-6.65, 7.056, 7.003], [0.001, 2.353, 7.003], [0.001, 7.056, 7.003], [-4.988, 11.758, 8.739], [-1.663, 7.054, 8.739], [-4.988, 7.054, 8.739], [1.663, 2.352, 8.739], [-1.663, 2.352, 8.739], [-4.988, 9.406, 8.739], [-1.663, 4.703, 8.739], [-4.988, 4.703, 8.739], [-8.314, 9.406, 8.739], [1.663, 4.703, 8.739], [-6.649, 9.392, 10.382], [-3.331, 4.702, 10.402], [-3.331, 9.407, 10.354], [-9.971, 9.403, 10.372], [0.009, 4.705, 10.408], [-6.65, 11.754, 10.437], [-3.331, 7.048, 10.427], [-6.652, 7.051, 10.428], [0.004, 2.355, 10.445], [0.006, 7.058, 10.446], [-4.995, 11.711, 11.957], [-1.668, 7.038, 11.944], [-4.975, 7.062, 11.948], [-8.315, 11.763, 11.955], [-1.666, 2.372, 11.96], [-5.006, 9.406, 12.024], [-1.659, 4.734, 12.01], [-5.025, 4.695, 12.055], [-8.27, 9.385, 12.1], [1.709, 4.69, 12.055], [4.438, 9.126, 13.921], [2.587, 7.593, 14.34], [0.169, 6.699, 14.262], [1.506, 9.775, 13.925], [-0.936, 9.068, 13.877], [0.247, 12.116, 14.273], [-2.139, 11.28, 14.42], [-0.076, 14.21, 13.158], [-3.279, 14.036, 13.261], [-5.045, 12.592, 14.396], [-3.956, 16.203, 14.336], [3.408, 4.731, 13.203], [3.093, 3.786, 15.909], [4.234, 7.204, 15.929], [1.939, 5.935, 15.898], [3.036, 9.518, 15.925], [0.808, 8.356, 15.894], [1.917, 11.847, 15.946], [-0.287, 10.556, 15.914], [-2.534, 9.421, 15.878], [-1.407, 13.074, 15.872], [-3.596, 11.902, 16.058], [-2.371, 15.357, 15.877], [-4.633, 14.352, 15.903], [4.727, 8.933, 17.674], [2.51, 7.757, 17.674], [0.293, 6.581, 17.674], [1.401, 10.109, 17.674], [-0.816, 8.933, 17.674], [0.293, 12.46, 17.674], [-1.924, 11.284, 17.674], [-0.816, 14.812, 17.674], [-3.033, 13.636, 17.674], [-5.25, 12.46, 17.674], [-4.141, 15.987, 17.674], [3.618, 5.406, 17.674], [3.064, 3.642, 19.454], [4.172, 7.169, 19.454], [1.956, 5.993, 19.454], [3.064, 9.521, 19.454], [0.847, 8.345, 19.454], [1.956, 11.872, 19.454], [-0.262, 10.696, 19.454], [-2.478, 9.521, 19.454], [-1.37, 13.048, 19.454], [-3.587, 11.872, 19.454], [-2.478, 15.399, 19.454], [-4.696, 14.224, 19.454]]}, "notes_on_the_results": {"warnings": ["The film wasn't laid on the reconstruction whose surface energy is given, but on a costlier one. On the lower one its height, its structure and any barrier could differ a good deal."], "why_null": "Values of work_of_adhesion_J_per_m2, work_to_part_J_per_m2, work_to_part_before_sides_relax_J_per_m2, work_to_part_by_PET_MAD_J_per_m2, given_back_as_sides_relax_J_per_m2 and contact_angle_degrees that aren't known to be sound are left out."}, "run_times": ["search of a film's placings with PET-MAD (98 atoms): 114 s on 16 vCPUs (AMD EPYC).", "r²SCAN+rVV10 relaxation of a slab, 5 runs (48 to 98 atoms): 22 to 608 s each on 16 vCPUs (AMD EPYC, Intel Xeon)."]}